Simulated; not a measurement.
{"formula": "Zr9Co2P4", "space_group": "P4/mbm", "property": "magnetic ground state among collinear orders", "method": {"name": "r²SCAN", "program": "dft", "known_error": "On metals of V to Ni other than oxides and halides in our tests, it told rightly whether a magnet has a net moment or is an antiferromagnet in 82 of 96, made strong magnets' net moments 14% too large on average, and gave moments to 13 of 22 that have no magnetic order. Its competing phases and elements may have used any of our builds. Put on one zero, their energies agreed within 0.13 meV per atom in nine of ten, but about one magnetic run in fifty ended in another state."}, "notes": ["The moments are spins alone, and a site's is that within a sphere whose radius is about 0.4 of its atom's shortest bond.", "A label such as Zr1 counts that element's sites, in the structure's order.", "r²SCAN puts the magnetic metals Cr, Fe and Co too low in energy beside many of their compounds, so one that has been made can seem unstable, most of all where that element is among its competing phases.", "Plain r²SCAN's moments in the antiferromagnetic metals that we tested were about right where the measured ones are large, but 1 to 2 μB too high where those are about 2 μB or less. Plain r²SCAN also gives moments, small or large, to many metals that have no magnetic order."], "caution": "Some of these results are doubtful; see the notes after them.", "structure": {"cell": {"a": 12.087, "c": 3.676}, "sites": [["Zr", "2a", 0, 0, 0], ["Zr", "4g", 0.0976, 0.5976, 0], ["Zr", "4h", 0.3796, 0.8796, 0.5], ["Zr", "8j", 0.1054, 0.8197, 0.5], ["Co", "4g", 0.2502, 0.7502, 0], ["P", "8i", 0.0559, 0.2254, 0]], "relaxed_in": "r²SCAN", "starting_structure": "a calculated one from the Materials Project"}, "values": {"magnetic_order": "antiferromagnetic", "kind_of_order_is_decided_in_this_method": true, "net_moment_μB_per_formula_unit": 0.0, "site_moments_μB": {"Zr1": [0.19, -0.19], "Zr2": [0.13, -0.13], "Co": [1.27, -1.27]}, "list_of_orders": [{"order": "the ground state's order (spins opposed in all of the Co–Co pairs at 3.67 Å and none at 6.05 Å)", "energy_meV_per_magnetic_atom": -54}, {"order": "spins opposed in all of the Co–Co pairs at 3.67 Å and 1/4 at 6.05 Å", "energy_meV_per_magnetic_atom": -33}, {"order": "spins opposed in all of the Co–Co pairs at 3.67 Å and half at 6.05 Å", "energy_meV_per_magnetic_atom": -14.7}, {"order": "spins opposed in all of the Co–Co pairs at 3.67 Å and 3/4 at 6.05 Å", "energy_meV_per_magnetic_atom": -9.1}, {"order": "parallel spins", "energy_meV_per_magnetic_atom": 0}]}, "ground_state": {"method": "r²SCAN", "program": "dft", "energy_above_hull_meV_per_atom": 3}, "notes_on_the_results": {"notes": ["By their coarse meshes of k-points, the list's energies can be several meV off.", "Spins are opposed in all of the Co–Co pairs at 3.68 Å. The spins form alternating (001) layers, 3.7 Å apart.", "This is the lowest state found from 11 collinear starts. The list's distances and energies, per Co, are from rougher runs with fewer k-points, on the structure relaxed from parallel spins. With the two compared states relaxed and with the full k-points, this state lies 55 meV per Co below parallel spins. The list leaves out further states, from −2.6 up."]}}